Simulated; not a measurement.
{"property": "XPS core-level shifts at a defect", "host": "monoclinic HfO₂", "formula": "HfO2", "space_group": "P2_1/c", "defect": "C on a site of O next to S on a site of O", "symbol": "C_O–S_O(+2)", "charge": 2, "series": ["Core-level shifts of S in monoclinic HfO₂", "Core-level shifts of C in monoclinic HfO₂", "Core-level shifts of the host's atoms around a guest on a site of O next to S on a site of O in monoclinic HfO₂"], "method": "Every value is calculated by DFT, and not measured, in the plane-wave PAW program VASP 6.6.1. The cell has 144 sites, on a lattice from r²SCAN in our DFT code, with one mean-value k-point, a cutoff of 410 eV and the PAW files C, Hf_sv_GW, O and S_GW. The start is the lowest state of this charge in an earlier search of many sites, shapes and spins, in r²SCAN and HSE06. Its relaxation is in the meta-GGA r²SCAN, as a closed shell. That state's bonds, charges and core levels are used to choose at most three atoms, within 5.5 Å of the defect. On that structure, r²SCAN, the screened hybrid HSE06 and the GGA PBEsol give each one's binding energy as the difference of two total energies (ΔSCF), without and with a whole core hole. Its electron leaves the cell, the valence electrons relax, and the atoms and the other core electrons are held. The hole has no spin, and there is no spin–orbit coupling. Such an energy holds a constant of the PAW file, so only its shift is given, from a reference in the same supercell. Our own code aligns each cell with the perfect one by its far atoms' core levels, and takes out the potential of a charged defect's images, as Kumagai and Oba's point charges (Phys. Rev. B 89, 195205) in the crystal's calculated static permittivity. Bader charges are from critic2, with the smooth valence density summed in the whole density's basins, so they can differ from all-electron ones. The warm-ups start from neutral atoms' density, which in a charged cell draws a harmless warning from VASP's mixer (BRMIX).", "definitions": "A positive shift is to a higher binding energy. It's that between two peaks of one sample, with one Fermi level, in the limit of few defects. A defect that moves the Fermi level also moves all the peaks together, which isn't counted. A charged defect's own potential is counted, with no screening by free carriers or by a nearby defect of the other sign. The initial-state part is from the Kohn–Sham core level in the ground state, and the screening part is the rest, which is negative where the electrons screen the hole better than at the reference. The final state is the one that an SCF with a closed shell reached, and there are no satellites, widths or intensities. Few atoms lie beside a dilute defect, so a shift doesn't show that its peak could be seen. A small v is a vacancy.", "lab_check": "This method missed its lab check, whose mark was a mean miss of 25%. On 36 shifts of a host's atom with one or two known bonds changed, r²SCAN's mean miss was 0.63 eV, or 56% of the measured shifts' mean size (59% in HSE06 and 52% in PBEsol). Of the 34 that were measured at 0.3 eV or more, it gave 33 the right sign and 1 almost no shift, but it gave the smaller shift of Si–H in silicon the wrong sign. All are lines of O, C, Si, Ge or As, so no metal's line was checked, and none was measured at a lone defect in a bulk crystal. They are of the same bond at a surface, at an interface or in a film, where its strain, screening and charge differ. Our shift was too large in 13 of the 14 where our defect was charged (mostly O–H), and too small in 15 of the 22 where it was neutral. On 6 shifts between two forms of a guest, mostly in heavily doped or implanted samples, r²SCAN's mean miss was 2.55 eV (89%), with every sign right. Most of that miss is from two shifts in SiO₂ between forms of opposite charge, which it made about 2.5 times too large.", "known_error": "In our tests in r²SCAN, a cell about twice as large moved 35 shifts at 16 charged defects by a mean 0.02 eV (1.5% of their mean size) and at most 0.08, and 12 shifts at 6 neutral ones by a mean 0.04 eV (6%) and at most 0.15, at a deep defect in silicon. A cutoff of 600 eV with harder PAW files for the light elements moved 20 shifts by a mean 0.01 eV (0.7%). Like atoms' core levels in the perfect cells differ by up to 0.04 eV, and mostly by under 0.01, so a shift of under 0.1 eV means little. Searching 61 defects again, with three times the random moves, found a lower state at 7 of their 183 stable charges (4%).", "notes": ["A list of an atom's neighbours stops at twelve or fourteen, and may skip mere contacts, so more atoms can lie within its range of lengths.", "In our tests on a few gas molecules, the frozen core of this PAW file for S made S 2p shifts about 6% larger than all-electron ΔSCF's in PySCF.", "In our tests on a few gas molecules, this PAW file for Hf, with its frozen core, made Hf 4f shifts from the HfO₂ molecule's line about 0.3 eV (19%) larger than all-electron ΔSCF's in PySCF."], "lines": [{"line": "S 2p", "atom": "S1", "which": "the defect's own S", "neighbours_in_r²SCAN": "1 C at 1.84 Å and 6 Hf at 2.41 to 3.35 Å", "Bader_charge_in_r²SCAN_e": -0.77, "against": "the line of S_O(0) in the same crystal", "shift_eV": {"r²SCAN": 1.76, "HSE06": 1.79, "PBEsol": 1.71}, "agreement_between_methods": "The three methods agree on the sign. They span 0.08 eV, or 5% of their mean size.", "parts_in_r²SCAN_eV": {"initial_state": 1.86, "screening": -0.1}, "alignment_and_images_included_in_r²SCAN_eV": 0.38, "reference_sites_in_r²SCAN": [{"neighbours": "5 Hf at 2.37 to 3.18 Å and 8 O at 2.68 to 3.00 Å", "Bader_charge_e": -1.11}]}, {"line": "C 1s", "atom": "C2", "which": "the defect's own C", "neighbours_in_r²SCAN": "1 O at 1.53 Å, 1 S at 1.84 Å and 2 Hf at 2.16 to 2.30 Å", "Bader_charge_in_r²SCAN_e": -0.43, "against": "the line of C_i(+4) in the same crystal", "shift_eV": {"r²SCAN": -7.09, "HSE06": -7.12, "PBEsol": -6.68}, "agreement_between_methods": "The three methods agree on the sign. They span 0.44 eV, or 6% of their mean size.", "parts_in_r²SCAN_eV": {"initial_state": -5.95, "screening": -1.14}, "alignment_and_images_included_in_r²SCAN_eV": -0.32, "reference_sites_in_r²SCAN": [{"neighbours": "4 O at 1.39 to 1.43 Å and 4 Hf at 2.61 to 2.81 Å", "Bader_charge_e": 2.1}]}, {"line": "Hf 4f", "atom": "Hf4", "which": "the Hf whose bonds the defect changes most, or one of several such, which is on or near a site of its own, 2.2 Å from the nearest part of the defect", "neighbours_in_r²SCAN": "5 O at 2.06 to 2.36 Å, 1 C at 2.16 Å and 1 S at 2.41 Å", "Bader_charge_in_r²SCAN_e": 2.39, "against": "the line of Hf in the perfect crystal", "shift_eV": {"r²SCAN": -0.45, "HSE06": -0.45, "PBEsol": -0.41}, "agreement_between_methods": "The three methods agree on the sign. They span 0.04 eV, or 9% of their mean size.", "parts_in_r²SCAN_eV": {"initial_state": -0.18, "screening": -0.27}, "alignment_and_images_included_in_r²SCAN_eV": 0.45, "reference_sites_in_r²SCAN": [{"neighbours": "7 O at 2.04 to 2.25 Å", "Bader_charge_e": 2.65}]}], "structure_in_r²SCAN": {"shape": "One S lies between the sites, with 1 C at 1.84 Å, 4 Hf at 2.41 to 2.93 Å and 7 O at 2.58 to 3.04 Å. One C lies 0.83 Å from a 3-fold site of O, with 1 O at 1.53 Å, 1 S at 1.84 Å and 2 Hf at 2.16 to 2.30 Å. A 3-fold site of O is empty, 1.00 Å from the S and 2.38 Å from the C. Those two atoms are 1.84 Å apart. The empty site of O is of kind 2 of 2, which has 3 Hf at 2.04 to 2.14 Å in the perfect crystal. The site of O that holds C is of kind 2 of 2, which has 3 Hf at 2.04 to 2.14 Å in the perfect crystal.", "largest_force_eV_per_Å": 0.02, "triplet_above_the_closed_shell_at_this_structure_and_k_point_eV": 2.6, "nearest_and_most_shifted_atoms": {"columns": "atom, x, y and z (Å from the defect's middle), Bader charge (e), and initial-state shift (eV; C 1s, Hf 4f, O 1s and S 2p) from its own site in the perfect crystal, or for one of the defect's own atoms from its reference", "rows": ["S1 -0.254 0.324 0.421 -0.77 +1.86", "C2 0.377 -1.320 -0.113 -0.43 -5.95", "O3 0.681 -1.012 -1.575 -1.19 +2.12", "Hf4 2.100 -0.020 0.032 +2.39 -0.18", "Hf5 -0.964 0.309 -2.244 +2.60 +0.81", "Hf6 -1.420 2.666 0.490 +2.60 +0.65", "Hf7 -1.393 -2.723 0.308 +2.58 +0.15", "O8 -2.336 1.509 -1.216 -1.35 +0.66", "O9 -2.080 -1.241 -1.078 -1.33 +0.32", "O10 0.346 1.727 -2.832 -1.31 +0.63", "O11 -0.680 2.061 2.443 -1.29 +0.22", "O12 0.440 3.473 0.614 -1.30 +0.51", "O13 -2.428 -1.158 1.581 -1.35 +0.20", "O14 -0.132 -4.185 -0.331 -1.28 +0.35", "Hf15 -1.703 0.344 2.963 +2.66 +0.42", "O16 2.784 -1.145 1.626 -1.35 +0.83", "Hf17 1.231 -2.286 2.610 +2.63 +0.67", "O18 -2.406 4.084 1.603 -1.32 +0.64"]}, "references": {"C_i(+4)": "One C lies between the sites, with 4 O at 1.39 to 1.43 Å and 4 Hf at 2.61 to 2.81 Å. Of the host's other atoms, these have drawn apart: Hf–O from 2.14 to 2.90 Å, O–Hf from 2.16 to 2.97 Å and Hf–O from 2.14 to 2.81 Å.", "S_O(0)": "One S lies 0.70 Å from a 3-fold site of O, with 4 Hf at 2.37 to 3.05 Å and 8 O at 2.68 to 3.00 Å. The site of O that holds S is of kind 2 of 2, which has 3 Hf at 2.04 to 2.14 Å in the perfect crystal."}, "primitive_cell_Å": ["5.1136 0.0000 -0.0068", "0.0000 5.1816 0.0000", "-0.8647 0.0000 5.2237"], "supercell_matrix": [[-1, 2, -1], [1, 2, 1], [2, -1, -1]], "nearest_image_Å": 12.4}, "run_times": ["r²SCAN relaxation in VASP, with core levels and a triplet's single point, 3 runs (144 to 145 atoms): 564 to 1,208 s each on 16 vCPUs (AMD EPYC).", "r²SCAN relaxation of the perfect cell in VASP, with core levels and Bader charges (144 atoms): 341 s on 16 vCPUs (AMD EPYC).", "r²SCAN single point in VASP, and its Bader charges in critic2, 4 runs (144 to 145 atoms): 246 to 348 s each on 16 vCPUs (AMD EPYC).", "r²SCAN single points without a core hole and with each, in VASP, from a semilocal warm-up, 5 runs (144 to 145 atoms): 305 to 891 s each on 16 vCPUs (AMD EPYC, Intel Xeon).", "HSE06 single point without a core hole, in VASP, from a semilocal warm-up, 4 runs (144 to 145 atoms): 1,096 to 2,085 s each on 16 vCPUs (AMD EPYC, Intel Xeon).", "HSE06 single point with a core hole, in VASP, from a semilocal warm-up, 8 runs (144 to 145 atoms): 1,239 to 1,752 s each on 16 vCPUs (AMD EPYC, Intel Xeon).", "PBEsol single points without a core hole and with each, in VASP, from a semilocal warm-up, 5 runs (144 to 145 atoms): 185 to 595 s each on 16 vCPUs (AMD EPYC).", "PBEsol single point without a core hole, in VASP, from a semilocal warm-up (144 atoms): 222 s on 16 vCPUs (AMD EPYC)."]}